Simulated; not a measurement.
{"formula": "LiAgRuCl6", "space_group": "P-31c", "property": "relaxed structure and formation energy", "method": {"name": "r²SCAN", "program": "dft", "known_error": "On oxides and halides in our tests, it missed measured formation enthalpies by 0.07 eV per atom and volumes by 1% on average. Its competing phases and elements may have used any of our builds. Put on one zero, their energies agreed within 0.13 meV per atom in nine of ten, but about one magnetic run in fifty ended in another state."}, "notes": ["A learned potential took the relaxation's first steps, and DFT finished it. No distortion of lower symmetry was looked for, except any that an order of spins or orbitals brings, so the crystal may be unstable against one.", "The hull is built from a list of measured and predicted phases of these elements, in the same method. Most of those were relaxed by a learned potential and then loosely by DFT, which in a few left the potential's cell as it was.", "In our tests the cohesive energies of 22 transition metals missed by 0.4 eV per atom on average, and a compound carries its elements' errors in proportion.", "The formation energy is relative to bcc Li, fcc Ag, hcp Ru and Cl₂ molecules.", "Our list of phases has no other structure of this formula, so none was compared.", "The calculation leaves out spin–orbit coupling, which is strong on Ru, and can change or remove the moments, and with them the order and any gap.", "r²SCAN can choose the wrong magnetic order, or give one to a crystal that really has none."], "caution": "Some of these results are doubtful; see the notes after them.", "values": {"formation_energy_eV_per_atom": -1.017, "energy_above_hull_meV_per_atom": 1, "cohesive_energy_eV_per_atom": 3.08, "band_gap_eV": 0.18, "gap_is_direct": false, "least_direct_gap_eV": 0.25, "density_g_per_cm3": 3.62, "volume_Å3_per_atom": 21.84, "magnetic_order": "antiferromagnetic", "kind_of_order_is_decided_in_this_method": true, "net_moment_μB_per_formula_unit": 0.0, "dimensions_of_bonding": 3, "is_polar": false, "nearest_neighbours_Å": {"Ru–Cl": 2.34, "Li–Cl": 2.52, "Ag–Cl": 2.72}, "neighbours": {"Li": "6 Cl at 2.52 Å [LiCl₆ octahedron, angles 80 to 94°]", "Ag": "6 Cl at 2.72 Å [AgCl₆ octahedron]", "Ru": "6 Cl at 2.34 Å [RuCl₆ octahedron]", "Cl": "1 Ru at 2.34 Å, 1 Li at 2.52 Å and 1 Ag at 2.72 Å"}, "shortest_distances_of_other_pairs_Å": {"Li–Ru": 3.61}, "lowest_mixture_of_other_formulas": [{"formula": "Ag2RuCl6", "space_group": "R-3", "share_of_atoms": 0.5, "formation_energy_eV_per_atom": -0.701, "structure_is_by_analogy": true}, {"formula": "Li2RuCl6", "space_group": "P-31c", "share_of_atoms": 0.5, "formation_energy_eV_per_atom": -1.337, "structure_is_by_analogy": true}], "energy_above_that_mixture_meV_per_atom": 1}, "structure": {"cell": {"a": 6.26, "c": 11.584}, "sites": [["Li", "2c", "1/3", "2/3", 0.25], ["Ag", "2b", 0, 0, 0], ["Ru", "2d", "2/3", "1/3", 0.25], ["Cl", "12i", 0.0214, 0.3673, 0.6333]], "relaxed_in": "r²SCAN", "before_relaxation": {"source": "a calculated one from the Alexandria database", "space_group": "P-31c", "cell": {"a": 6.321, "c": 11.655}, "sites": [["Li", "2c", "1/3", "2/3", 0.25], ["Ag", "2b", 0, 0, 0], ["Ru", "2d", "2/3", "1/3", 0.25], ["Cl", "12i", 0.0217, 0.3694, 0.6336]]}}, "notes_on_the_results": {"notes": ["Through its 6 Cl, Li shares edges with 3 Ru, and corners with 6 Ag. Through its 6 Cl, Ag shares corners with 6 Li and 6 Ru. Through its 6 Cl, Ru shares edges with 3 Li, and corners with 6 Ag.", "The relaxed crystal is itself among the listed phases, one from Alexandria.", "The pattern of the opposed spins is in doubt, since the order that was lowest in rougher runs seems to lack a change of structure by which the ground state gained.", "A distortion to a lower symmetry strains the crystal by up to 0.4% and shifts atoms by up to 0.03 Å, which is averaged out in the structure that is given. Before that averaging, Ru has 6 Cl (2 at 2.33, 2 at 2.34 and 2 at 2.36 Å).", "The band gap is indirect, from Γ to a point near k = (0.21, 0.21, 0.27). The least direct gap lies at a point near k = (0.17, 0.17, 0.35). Here k is in the reciprocal axes of the conventional cell.", "Without a U, the gap in r²SCAN of a compound with moments on an open d shell can be several times too narrow."]}, "run_times": {"relaxation_and_ground_state": ["The learned potential PET-MAD, first guess at the structure, which DFT may not use (18 atoms): 9 s on 4 vCPUs (AMD EPYC).", "r²SCAN single point, 5 runs (18 atoms): from 17 s (75 k-points, light settings) to 27 s (75 k-points, spin-polarised, light settings) on 4 vCPUs (Intel Xeon), summing to 2.0 min.", "r²SCAN single point, 20 runs (spin-polarised): from 8 s (18 atoms, 108 k-points, light settings) to 3.5 min (36 atoms, 160 k-points) on 16 vCPUs, summing to 15 min.", "r²SCAN relaxation, 2 runs (spin-polarised, 5 steps): 45 s (18 atoms, 144 k-points) and 79 s (36 atoms, 24 k-points) on 16 vCPUs (Intel Xeon).", "r²SCAN single point with band energies, 2 runs (18 atoms, 96 k-points, spin-polarised): 54 s (bands at 17 k-points) and 1.7 min (bands at 120 k-points) on 16 vCPUs (Intel Xeon).", "Together these used 5.3 vCPU-hours."]}}